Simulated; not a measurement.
{"series": "The ions of Hf(NMe2)ₙ(OMe), in the gas", "what_changes": "the number of NMe2 ligands, n", "about": "These values are gathered from the members' own records, and the series may have further members that aren't given here. A pair of members is compared in the methods that have both. The methods disagree on it if two put it in opposite orders, each by more than any stated margin, and it's otherwise too close to tell if one is within that margin. Signs are counted likewise. A percentage is null where the mean size is within the margin. Agreement between methods doesn't show that they're right.", "quantities": [{"quantity": "the vertical ionisation energy, in eV", "methods_and_checks": ["Single points in PySCF, in a triple-zeta basis with diffuse functions (quadruple zeta for CCSD(T)), on ωB97X-D3(BJ) structures, with a shared spin–orbit shift and, unless the value is vertical, zero-point energy. A member may never have been made. The check that follows covers only the members that are marked as within it. On 24 measured vertical ionisation energies of transition metals' compounds (d⁰ and d¹⁰ halides and oxides, metallocenes and two carbonyls), ωB97M-V is off by a mean of 0.22 eV (2.3%), which passes the limit of 5% that was set beforehand, as do its trends."], "members": [{"member": "Hf(OMe)", "note": "In ωB97M-V, Hf(OMe)⁺ at the neutral's structure is a mixture of spins (⟨S²⟩ is 0.19, against 0.00 for a pure singlet), and no energy is corrected for that.", "ωB97M-V": 6.27, "PBE0-D3(BJ)": 6.27, "r²SCAN-D4": 6.22, "B2GP-PLYP-D3(BJ)": 6.24, "CCSD(T)": 6.29}, {"member": "Hf(NMe2)(OMe)", "ωB97M-V": 6.36, "PBE0-D3(BJ)": 6.1, "r²SCAN-D4": 5.93, "B2GP-PLYP-D3(BJ)": 6.18, "CCSD(T)": 6.38}, {"member": "Hf(NMe2)2(OMe)", "ωB97M-V": 5.69, "PBE0-D3(BJ)": 5.72, "r²SCAN-D4": 5.79, "B2GP-PLYP-D3(BJ)": 5.62}, {"member": "Hf(NMe2)3(OMe)", "ωB97M-V": 7.76, "PBE0-D3(BJ)": 7.33, "r²SCAN-D4": 7.01, "B2GP-PLYP-D3(BJ)": 7.72}], "agreement": {"margin": 0.05, "all methods": {"on_each_member's_sign": {"agree": 4, "disagree": 0}, "on_each_pair's_order": {"agree": 5, "disagree": 1}}, "PBE0-D3(BJ) against ωB97M-V": {"on_each_member's_sign": {"agree": 4, "disagree": 0}, "on_each_pair's_order": {"agree": 5, "disagree": 1}, "mean_difference": -0.165, "mean_absolute_difference_as_percent_of_the_mean_size": 2.8, "mean_absolute_difference_in_changes_between_members_as_percent_of_their_mean_size": 26.0}, "r²SCAN-D4 against ωB97M-V": {"on_each_member's_sign": {"agree": 4, "disagree": 0}, "on_each_pair's_order": {"agree": 5, "disagree": 1}, "mean_difference": -0.283, "mean_absolute_difference_as_percent_of_the_mean_size": 5.1, "mean_absolute_difference_in_changes_between_members_as_percent_of_their_mean_size": 46.5}, "B2GP-PLYP-D3(BJ) against ωB97M-V": {"on_each_member's_sign": {"agree": 4, "disagree": 0}, "on_each_pair's_order": {"agree": 5, "disagree": 1}, "mean_difference": -0.08, "mean_absolute_difference_as_percent_of_the_mean_size": 1.2, "mean_absolute_difference_in_changes_between_members_as_percent_of_their_mean_size": 7.6}, "CCSD(T) against ωB97M-V": {"on_each_member's_sign": {"agree": 2, "disagree": 0}, "on_each_pair's_order": {"agree": 1, "disagree": 0}, "mean_difference": 0.02, "mean_absolute_difference_as_percent_of_the_mean_size": 0.3, "mean_absolute_difference_in_changes_between_members_as_percent_of_their_mean_size": 0.0}}}, {"quantity": "the adiabatic ionisation energy, in eV", "methods_and_checks": ["Single points in PySCF, in a triple-zeta basis with diffuse functions (quadruple zeta for CCSD(T)), on ωB97X-D3(BJ) structures, with a shared spin–orbit shift and, unless the value is vertical, zero-point energy. A member may never have been made. Each ion has the lowest form that any start reached. Other isomers weren't searched for, and may lie lower. The check that follows covers only the members that are marked as within it. On 23 measured adiabatic ionisation energies of transition metals' compounds (small oxides, carbonyls, Cp compounds and three monofluorides), ωB97M-V is off by a mean of 0.22 eV (2.9%), which passes the limit of 5% that was set beforehand, as do its trends."], "members": [{"member": "Hf(OMe)", "note": "In the reference determinant of CCSD(T), Hf(OMe)⁺ is a mixture of spins (⟨S²⟩ is 0.44, against 0.00 for a pure singlet), which makes CCSD(T) less sure.", "ωB97M-V": 6.11, "PBE0-D3(BJ)": 6.13, "r²SCAN-D4": 6.1, "B2GP-PLYP-D3(BJ)": 6.03, "CCSD(T)": 6.15}, {"member": "Hf(NMe2)(OMe)", "ωB97M-V": 6.02, "PBE0-D3(BJ)": 5.74, "r²SCAN-D4": 5.49, "B2GP-PLYP-D3(BJ)": 5.85, "CCSD(T)": 6.07}, {"member": "Hf(NMe2)2(OMe)", "ωB97M-V": 5.45, "PBE0-D3(BJ)": 5.47, "r²SCAN-D4": 5.48, "B2GP-PLYP-D3(BJ)": 5.39}, {"member": "Hf(NMe2)3(OMe)", "ωB97M-V": 7.02, "PBE0-D3(BJ)": 6.8, "r²SCAN-D4": 6.64, "B2GP-PLYP-D3(BJ)": 6.97}], "agreement": {"margin": 0.05, "all methods": {"on_each_member's_sign": {"agree": 4, "disagree": 0}, "on_each_pair's_order": {"agree": 5, "disagree": 0, "too_close_to_tell": 1}}, "PBE0-D3(BJ) against ωB97M-V": {"on_each_member's_sign": {"agree": 4, "disagree": 0}, "on_each_pair's_order": {"agree": 6, "disagree": 0}, "mean_difference": -0.115, "mean_absolute_difference_as_percent_of_the_mean_size": 2.2, "mean_absolute_difference_in_changes_between_members_as_percent_of_their_mean_size": 23.7}, "r²SCAN-D4 against ωB97M-V": {"on_each_member's_sign": {"agree": 4, "disagree": 0}, "on_each_pair's_order": {"agree": 5, "disagree": 0, "too_close_to_tell": 1}, "mean_difference": -0.222, "mean_absolute_difference_as_percent_of_the_mean_size": 3.9, "mean_absolute_difference_in_changes_between_members_as_percent_of_their_mean_size": 42.7}, "B2GP-PLYP-D3(BJ) against ωB97M-V": {"on_each_member's_sign": {"agree": 4, "disagree": 0}, "on_each_pair's_order": {"agree": 6, "disagree": 0}, "mean_difference": -0.09, "mean_absolute_difference_as_percent_of_the_mean_size": 1.5, "mean_absolute_difference_in_changes_between_members_as_percent_of_their_mean_size": 7.9}, "CCSD(T) against ωB97M-V": {"on_each_member's_sign": {"agree": 2, "disagree": 0}, "on_each_pair's_order": {"agree": 1, "disagree": 0}, "mean_difference": 0.045, "mean_absolute_difference_as_percent_of_the_mean_size": 0.7, "mean_absolute_difference_in_changes_between_members_as_percent_of_their_mean_size": 11.1}}}, {"quantity": "the adiabatic electron affinity, in eV", "methods_and_checks": ["Single points in PySCF, in a triple-zeta basis with diffuse functions (quadruple zeta for CCSD(T)), on ωB97X-D3(BJ) structures, with a shared spin–orbit shift and, unless the value is vertical, zero-point energy. A member may never have been made. Each ion has the lowest form that any start reached. Other isomers weren't searched for, and may lie lower. The check that follows covers only the members that are marked as within it. On 36 measured adiabatic electron affinities of transition metals' compounds (mostly oxides and carbonyls, with only two halides), ωB97M-V is off by a mean of 0.20 eV (9.8%), which passes the limit of 12% that was set beforehand, as do its trends."], "members": [{"member": "Hf(OMe)", "note": "The lowest form found of Hf(OMe)⁻ doesn't hold its electron in ωB97M-V."}, {"member": "Hf(NMe2)(OMe)", "note": "Hf(NMe2)(OMe)⁻ holds its electron so weakly that more diffuse functions might bind it markedly more.", "ωB97M-V": 0.03, "PBE0-D3(BJ)": 0.19, "r²SCAN-D4": 0.38, "B2GP-PLYP-D3(BJ)": 0.03, "CCSD(T)": 0.05}, {"member": "Hf(NMe2)2(OMe)", "ωB97M-V": 0.2, "PBE0-D3(BJ)": 0.13, "r²SCAN-D4": 0.08, "B2GP-PLYP-D3(BJ)": 0.24}, {"member": "Hf(NMe2)3(OMe)", "note": "No form of Hf(NMe2)3(OMe)⁻ was found that holds its electron and lies less than 1 eV above Hf(NMe2)3(OMe), in ωB97X-D3(BJ) and without zero-point energy."}], "agreement": {"margin": 0.05, "all methods": {"on_each_member's_sign": {"agree": 1, "disagree": 0, "too_close_to_tell": 1}, "on_each_pair's_order": {"agree": 0, "disagree": 1}}, "PBE0-D3(BJ) against ωB97M-V": {"on_each_member's_sign": {"agree": 1, "disagree": 0, "too_close_to_tell": 1}, "on_each_pair's_order": {"agree": 0, "disagree": 1}, "mean_difference": 0.045, "mean_absolute_difference_as_percent_of_the_mean_size": 100.0, "mean_absolute_difference_in_changes_between_members_as_percent_of_their_mean_size": 135.3}, "r²SCAN-D4 against ωB97M-V": {"on_each_member's_sign": {"agree": 1, "disagree": 0, "too_close_to_tell": 1}, "on_each_pair's_order": {"agree": 0, "disagree": 1}, "mean_difference": 0.115, "mean_absolute_difference_as_percent_of_the_mean_size": 204.3, "mean_absolute_difference_in_changes_between_members_as_percent_of_their_mean_size": 276.5}, "B2GP-PLYP-D3(BJ) against ωB97M-V": {"on_each_member's_sign": {"agree": 1, "disagree": 0, "too_close_to_tell": 1}, "on_each_pair's_order": {"agree": 1, "disagree": 0}, "mean_difference": 0.02, "mean_absolute_difference_as_percent_of_the_mean_size": 17.4, "mean_absolute_difference_in_changes_between_members_as_percent_of_their_mean_size": 23.5}}}, {"quantity": "the peak of the total cross section for ionisation by electrons, in Å²", "methods_and_checks": ["The binary-encounter-Bethe (BEB) model, on PySCF's Hartree–Fock orbitals with its threshold moved to DFT's ionisation energy, or on G₀W₀'s levels from ωB97X-D3(BJ). Both have core potentials beyond Ne. On 1 measured peak cross section of a transition metal's compound, BEB on Hartree–Fock's levels is off by 0.30 Å² (2.0%), but that is too few to judge."], "members": [{"member": "Hf(OMe)", "BEB on Hartree–Fock's levels": 10.9, "BEB on G₀W₀'s levels": 11.8}, {"member": "Hf(NMe2)(OMe)", "BEB on Hartree–Fock's levels": 17.3, "BEB on G₀W₀'s levels": 19.7}, {"member": "Hf(NMe2)2(OMe)", "BEB on Hartree–Fock's levels": 24.6, "BEB on G₀W₀'s levels": 28.2}, {"member": "Hf(NMe2)3(OMe)", "BEB on Hartree–Fock's levels": 32.2, "BEB on G₀W₀'s levels": 36.6}], "agreement": {"BEB on G₀W₀'s levels against BEB on Hartree–Fock's levels": {"on_each_member's_sign": {"agree": 4, "disagree": 0}, "on_each_pair's_order": {"agree": 6, "disagree": 0}, "mean_difference": 2.82, "mean_absolute_difference_as_percent_of_the_mean_size": 13.3, "mean_absolute_difference_in_changes_between_members_as_percent_of_their_mean_size": 16.4}}}, {"quantity": "the mean static electronic polarisability, in Å³", "methods_and_checks": ["ωB97M-V without its VV10 term, in PySCF, with all electrons in x2c-TZVPPall and diffuse functions. The polarisability is the electronic part alone, from the dipole in small static fields. The check that follows covers only the members that are marked as within it. On 16 measured polarisabilities (of hydrides, halides, three metallocenes and OsO4), ωB97M-V is off by a mean of 0.31 Å³ (3.6%), which passes the limit of 6% that was set beforehand, as do its trends."], "members": [{"member": "Hf(OMe)", "ωB97M-V": 16.2}, {"member": "Hf(NMe2)(OMe)", "ωB97M-V": 19.4}, {"member": "Hf(NMe2)2(OMe)", "ωB97M-V": 21.5}, {"member": "Hf(NMe2)3(OMe)", "ωB97M-V": 24.7}]}]}